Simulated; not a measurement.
{"formula": "ZnCo2O4", "space_group": "Fd-3m", "property": "relaxed structure and ground state", "method": {"name": "RPBE", "program": "dft", "in_general": "The crystal is relaxed with density functional theory in a plane-wave PAW code, using RPBE, a GGA functional, with spin. DFT starts from a learned potential's guess (PET-MAD or PET-OMat) where that lies near the starting structure, and from the starting structure too where the guess goes far. A few collinear magnetic orders are tried wherever a moment survives, and the relaxation keeps the starting symmetry unless such an order lowers it. All this is at 0 K, for perfectly ordered crystals, without zero-point energy, spin–orbit coupling, a Hubbard U or long-range dispersion forces."}, "structure": {"origin_choice": 2, "cell": {"a": 8.232}, "sites": [["Zn", "8a", 0.125, 0.125, 0.125], ["Co", "16d", 0.5, 0.5, 0.5], ["O", "32e", 0.2649, 0.2649, 0.2649]], "relaxed_in": "RPBE", "starting_structure": "a calculated one from the Materials Project", "before_relaxation": {"space_group": "Fd-3m", "origin_choice": 2, "cell": {"a": 8.067}, "sites": [["Zn", "8a", 0.125, 0.125, 0.125], ["Co", "16d", 0.5, 0.5, 0.5], ["O", "32e", 0.2641, 0.2641, 0.2641]]}}, "values": {"volume_Å3_per_atom": 9.96, "density_g_per_cm3": 5.89, "formation_energy_eV_per_atom": -1.045, "band_gap_eV": 0.76, "least_direct_gap_eV": 0.76, "magnetic_order": "none"}, "notes_on_the_results": {"notes": ["Relaxed ZnCo₂O₄: space group Fd-3m, 14 atoms in the primitive cell, 9.96 Å³ per atom, 5.89 g/cm³", "Neighbours: Zn has 4 O at 1.99 Å [ZnO₄ tetrahedron]. Co has 6 O at 1.94 Å [CoO₆ octahedron, angles 83 to 97°]. O has 3 Co at 1.94 Å and 1 Zn at 1.99 Å. The shortest Co–Co distance is 2.91 Å, Zn–Co 3.41 Å and Zn–Zn 3.56 Å.", "Formation energy: −1.045 eV per atom, from hcp Zn (space group P6_3/mmc), ferromagnetic hcp Co (space group P6_3/mmc) and O₂ molecules.", "Magnetism: no moments. No lower state came from starting with parallel or opposed spins.", "Band gap (RPBE): 0.76 eV, direct, at a point near k = (0.93, 0, 0). Here k is in the reciprocal axes of the conventional cell."]}, "run_times": {"this_calculation": ["RPBE single point, 10 runs: from 3 s (14 atoms, 5×5×5 k-mesh, light settings) to 17 s (28 atoms, 64 k-points, spin-polarised, light settings) on 4 vCPUs, summing to 73 s.", "RPBE relaxation (14 atoms, 5×5×5 k-mesh, 5 steps): 5 s on 4 vCPUs (AMD EPYC).", "RPBE single point with band energies, 3 runs (14 atoms, 6×6×6 k-mesh): from 4 s (bands at 6 k-points) to 6 s (bands at 49 k-points) on 4 vCPUs (AMD EPYC), summing to 15 s.", "Together these used 6.2 vCPU-minutes."]}}